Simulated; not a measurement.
{"formula": "BiRuS", "space_group": "P2_1/c", "property": "elastic stiffness", "method": {"name": "r²SCAN, from the stresses under strains of about 1% with the atoms relaxed, at 0 K", "program": "dft", "known_error": "In our tests of r²SCAN on semiconductors and insulators without moments, the bulk modulus was typically 6% from the measured one (167 crystals), and the shear modulus 4%, mostly too high (57)."}, "notes": ["The constants are the independent ones, in Voigt's notation, with x along a and y in the plane of a and b.", "The first three moduli are a polycrystal's, as Hill's means of Reuss's and Voigt's bounds, and they give the sound speeds and the Debye temperature. The hydrostatic bulk modulus is a single crystal's, in the limit of zero pressure. The minimum conductivity is Cahill's estimate of what vibrations alone would carry in the same solid fully disordered, at high temperature, and isn't the crystal's.", "An elastically stable crystal can still have unstable vibrations.", "The values leave out spin–orbit coupling.", "The remaining notes are on the crystal's structure and ground state.", "Without spin–orbit coupling, the gap in r²SCAN of a compound of Pb, Bi or Po can be far wider than the real one, as it is in PbTe and Bi₂Te₃."], "values": {"bulk_modulus_GPa": 126, "shear_modulus_GPa": 80.4, "young_modulus_GPa": 199, "poisson_ratio": 0.24, "elastically_stable": true, "elastic_constants_GPa": {"C11": 225, "C12": 74.7, "C13": 68.7, "C22": 270, "C23": 60.4, "C33": 238, "C44": 73.1, "C55": 72.9, "C66": 90.6, "C15": 9.6, "C25": -18.2, "C35": -6.1, "C46": -20.4}, "density_g_per_cm3": 9.61, "hydrostatic_bulk_modulus_GPa": 126, "bulk_modulus_bounds_GPa": [126, 127], "shear_modulus_bounds_GPa": [78.1, 82.6], "universal_anisotropy_index": 0.29, "bulk_over_shear_modulus": 1.57, "young_moduli_along_x_y_z_GPa": [189, 233, 210], "linear_compressibilities_along_x_y_z_per_TPa": [2.79, 2.33, 2.82], "longitudinal_sound_speed_km_per_s": 4.93, "transverse_sound_speed_km_per_s": 2.89, "mean_sound_speed_km_per_s": 3.21, "debye_temperature_K": 353, "minimum_lattice_thermal_conductivity_W_per_m_K": 0.82}, "structure": {"cell": {"a": 6.388, "b": 6.267, "c": 6.367, "beta": 111.98}, "sites": [["Bi", "4e", 0.1489, 0.1317, 0.3689], ["Ru", "4e", 0.3056, 0.52, 0.3053], ["S", "4e", 0.3571, 0.6352, 0.6742]], "relaxed_in": "r²SCAN", "starting_structure": "a guess, made by putting other elements into another crystal's structure, and relaxing or resizing it with learned potentials"}, "ground_state": {"method": "r²SCAN", "program": "dft", "energy_above_hull_meV_per_atom": 0, "magnetic_order": "none"}, "run_times": {"this_property": ["r²SCAN relaxation in a fixed cell for the elastic constants, 8 runs (12 atoms, 240 k-points, 5 steps): 20 to 54 s each on 16 vCPUs (AMD EPYC), summing to 4.8 min."]}}